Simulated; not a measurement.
{"formula": "Y2CrFe", "space_group": "R3m", "property": "orbital make-up of the electronic states", "method": {"name": "r²SCAN, with Löwdin's projections of the states", "program": "our DFT code", "known_error": "In our tests on 61 crystals, our DFT code and VASP agreed within 0.05 eV on a centre and 1 point on a share nine times in ten, but another choice of orbitals often changes a share by 10 to 60% of itself, and typically moves a centre by 0.1 eV, or by 0.3 for an early metal's d and 0.7 for a metal's p."}, "notes": ["Our DFT code projects the states on free atoms' orbitals, made orthogonal by Löwdin's method, and our own script averages over energy, so counts and shares are approximate.", "A shell's centre is the mean energy of the middle 80% of its filled states, over all its element's atoms, and its marks are the means around their 10% and 90% points. Its count includes its share of the bonds, so a formally empty shell has one too.", "Energies are from the Fermi level, and states are counted down to −12 eV, or −17 for Y 4d and Cr 3d. A shell may have gaps between its marks, so its centre is a mean and needn't be a level. Weight in a distant band can pull a mark far out, and the centre too.", "Densities of states are of both spins, and are converged to about 5%, except beside narrow peaks and in dips. Those at the Fermi level are averaged over about 0.1 eV, so beside a steep edge they take in its tail.", "The rest of the states lies in shells that aren't named, such as most elements' outer s, or in no orbital, as between the atoms. Most metals' empty p shells aren't projected on, so their neighbours' counts and shares take in part of that weight.", "The d shell of Y is wide enough to take in part of the neighbours' states, so its weight in the filled states and at the Fermi level can be too high.", "The remaining notes are on the crystal's structure and ground state.", "r²SCAN puts the magnetic metals Cr, Fe and Co too low in energy beside many of their compounds, so one that has been made can seem unstable, most of all where that element is among its competing phases.", "r²SCAN can give a metal moments that are too large, or that the real one lacks, and can choose the wrong order."], "caution": "The crystal's structure or ground state is in some doubt; see the notes after the results.", "values": {"filled_shells": {"Y 4d": {"electrons_per_atom": 2.0, "centre_eV": -1.29, "lower_mark_eV": -3.3, "upper_mark_eV": -0.2}, "Cr 3d": {"electrons_per_atom": 5.1, "centre_eV": -2.36, "lower_mark_eV": -3.3, "upper_mark_eV": -0.7}, "Fe 3d": {"electrons_per_atom": 6.7, "centre_eV": -2.76, "lower_mark_eV": -3.5, "upper_mark_eV": -0.7}}, "states_at_the_fermi_level_per_eV_per_atom": 0.87, "mean_states_per_eV_per_atom_in_ranges_from_the_fermi_level": {"−1.5 to 0 eV": 1.04, "−0.3 to 0 eV": 1.02, "0 to 0.3 eV": 0.71, "0 to 1.5 eV": 1.13}, "shares_at_the_fermi_level_percent": {"Y 4d": 52, "Fe 3d": 18, "Cr 3d": 17, "the rest": 13}, "states_at_the_fermi_level_per_eV_per_atom_of_its_element": {"Y 4d": 0.91, "Cr 3d": 0.59, "Fe 3d": 0.63}}, "structure": {"cell": {"a": 3.938, "c": 21.709}, "sites": [["Y", "3a", 0, 0, 0], ["Y", "3a", 0, 0, 0.1954], ["Cr", "3a", 0, 0, 0.4269], ["Fe", "3a", 0, 0, 0.7733]], "relaxed_in": "r²SCAN", "starting_structure": "a calculated one from the Alexandria database"}, "ground_state": {"method": "r²SCAN", "program": "our DFT code", "energy_above_hull_meV_per_atom": 227, "magnetic_order": "antiferromagnetic", "kind_of_order_is_decided_in_this_method": false}, "notes_on_the_results": {"notes": ["Within 1.5 eV of the Fermi level the density of states, per eV and atom and averaged over about 0.1 eV, is highest (1.58) at +1.05 eV. Within 1.5 eV of the Fermi level it is lowest (0.56) at the lower end of that range.", "The remaining notes are on the crystal's structure and ground state.", "The magnetic order is undecided, since the lowest states are too close to rank with confidence."]}, "run_times": {"this_property": ["Our DFT code, r²SCAN single point with density of states (8 atoms, 10×10×10 k-mesh, 19×19×19 k-mesh for the density of states, spin-polarised): 2.6 min on 16 vCPUs (Intel Xeon)."]}}